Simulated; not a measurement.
{"formula": "C4H5O3F3", "space_group": "P-1", "property": "refractive index and optical absorption", "method": {"name": "r²SCAN+rVV10 by independent particles, moved to HSE06's gap, without excitons, local fields, phonons or spin–orbit coupling", "program": "dft", "known_error": "In our tests on three crystals of molecules or rare-gas atoms the refractive index was 6 to 9% too high, partly because their relaxed cells are denser than the measured ones."}, "notes": ["Local fields, which are strong in a molecule or a molecular ion, would lower the index most along its bonds, and can halve the birefringence, though they hardly changed a carbonate's.", "The onsets rest on HSE06's gap, which is too narrow in such crystals, and leave out excitons, which lower a real edge and so take back much of that error, or reverse it. In our two tests, that gap lay 0.3 and 0.4 eV above the measured edge of absorption.", "Coordinates of k are in the reciprocal axes of the conventional cell.", "The remaining notes are on the crystal's structure and ground state.", "In a crystal of molecules, the gap in r²SCAN+rVV10 was typically 35 to 45% narrower than by G₀W₀ in our tests."], "structure": {"cell": {"a": 5.794, "b": 5.874, "c": 9.326, "alpha": 95.69, "beta": 92.08, "gamma": 116.98}, "sites": [["C", "2i", 0.0562, 0.1794, 0.3593], ["C", "2i", 0.165, 0.7206, 0.8405], ["C", "2i", 0.2112, 0.8824, 0.714], ["C", "2i", 0.374, 0.1666, 0.7684], ["H", "2i", 0.2371, 0.6325, 0.5635], ["H", "2i", 0.278, 0.2291, 0.8497], ["H", "2i", 0.3544, 0.1265, 0.3317], ["H", "2i", 0.4004, 0.2769, 0.6777], ["H", "2i", 0.4375, 0.8014, 0.1845], ["O", "2i", 0.1428, 0.3172, 0.4747], ["O", "2i", 0.1755, 0.0727, 0.2844], ["O", "2i", 0.3482, 0.805, 0.6151], ["F", "2i", 0.0159, 0.4692, 0.7919], ["F", "2i", 0.0476, 0.7865, 0.9456], ["F", "2i", 0.3911, 0.745, 0.8997]], "relaxed_in": "r²SCAN+rVV10", "starting_structure": "a measured one from the Crystallography Open Database"}, "values": {"refractive_index_at_long_wavelengths": 1.49, "electronic_permittivity": 2.23, "refractive_index_at_589_nm": 1.5, "refractive_index_at_589_nm_by_polarisation": {"at 43° from b": 1.43, "at 13° from a": 1.51, "at 43° from c": 1.57}, "birefringence_at_long_wavelengths": 0.131, "birefringence_at_589_nm": 0.136, "abbe_number": 80, "onset_of_direct_absorption_at_1_per_μm_eV": 7.01, "onset_above_band_gap_eV": 0.21, "onset_of_direct_absorption_at_10_per_μm_eV": 8.15, "direct_absorption_at_589_nm_per_μm": 0, "efficiency_of_an_ideal_solar_cell_0.5_μm_thick_by_direct_absorption_percent": 0.0}, "ground_state": {"method": "r²SCAN+rVV10", "program": "dft", "energy_above_hull_meV_per_atom": 188, "magnetic_order": "none"}, "notes_on_the_results": {"notes": ["Every transition is moved up by 1.37 eV, which makes the least direct gap 6.90 eV, as in HSE06. The band gap in HSE06 is 6.80 eV, and without phonons nothing is absorbed between the two.", "The transition across r²SCAN+rVV10's least direct gap, at the zone-boundary point k = (0.5, −0.5, 0), is weak: its Kane energy 2|p|²/m is 0.02 eV, as a mean over polarisations. The first transition at that point whose mean Kane energy is 1 eV or more lies 1.35 eV higher.", "Some polarisation reaches 1 per μm at 6.92 eV, and at 7.26 eV all of them do, a spread of 0.35 eV. The first polarisation lies nearly perpendicular to the ac plane and the last at 21° from a, 79° apart. In between, the strongest absorption falls back to 0.87 per μm, at 7.11 eV.", "Up to 14 eV, the mean ε₂, smoothed by 0.1 eV, has peaks of 2.0 at 8.2 eV, 1.9 at 8.6 eV and 0.51 at 9.7 eV.", "The remaining notes are on the crystal's structure and ground state.", "Its volume ends 6% smaller than in the measured structure from which it began. The calculation leaves out thermal and zero-point expansion."]}, "run_times": {"this_property": ["HSE06 single point with band energies (30 atoms, 18 k-points, bands at 7 k-points): 11 s on 16 vCPUs (AMD EPYC).", "r²SCAN+rVV10 single point with independent-particle optics (30 atoms, 75 k-points, 135 bands, k·p interpolation between the k-points): 34 s on 16 vCPUs (Intel Xeon).", "r²SCAN+rVV10 single point with independent-particle optics (30 atoms, 75 k-points, 1 k-point for the optics, 52 empty bands): 17 s on 16 vCPUs (Intel Xeon).", "Together these used 17 vCPU-minutes."]}}